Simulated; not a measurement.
{"formula": "In2VO5", "space_group": "Pna2_1", "property": "shifts of the vibrations at Γ with pressure", "method": {"name": "harmonic modes at Γ, from force constants by displacements in r²SCAN+U, in cells with 2% less and more volume, with the shape and atoms relaxed, in the same magnetic order", "program": "The DFT code, with our own scripts for the modes and their slopes", "known_error": "We haven't tested a magnet's slopes against measurement, but in 14 insulators without moments, half of 62 measured slopes, all under 10 cm⁻¹ per GPa, were met within 0.4."}, "notes": ["A Grüneisen parameter is −d ln ν/d ln V, and a slope is that times the frequency over the bulk modulus, both at zero pressure and 0 K.", "In our tests, two codes' Grüneisen parameters differed by up to 0.15 for lines above 170 cm⁻¹, and mostly by up to 0.4 for those from 90 to 150, and none under 90 was compared. For a line near 90 cm⁻¹ that pressure softens fast, they were −5.9 and −4.4.", "Polar modes are taken at their transverse frequencies.", "The remaining notes are on the crystal's structure and ground state.", "r²SCAN+U can choose the wrong magnetic order, or give one to a crystal that really has none.", "A U can give moments to a compound with one d electron that really has none, as it does the metal SrVO₃, and VO₂, whose ions really pair.", "With a U, an order of the d orbitals can distort a crystal far more than it really does."], "caution": "The crystal's structure or ground state is in some doubt; see the notes after the results.", "values": {"highest_mode_slope_cm-1_per_GPa": 3.2, "highest_mode_gruneisen_parameter": 0.72, "least_gruneisen_parameter_of_modes_from_50_cm-1": -0.4, "modes": [{"frequency_cm-1": 72, "symmetry": "A1", "allowed_in": "Raman and infrared", "gruneisen_parameter": 1.1, "slope_cm-1_per_GPa": 0.5, "kinetic_energy_and_motion": "In 75%, O 19%"}, {"frequency_cm-1": 73, "symmetry": "A2", "allowed_in": "Raman", "gruneisen_parameter": 0.8, "slope_cm-1_per_GPa": 0.3, "kinetic_energy_and_motion": "In 73%, O 17%"}, {"frequency_cm-1": 79, "symmetry": "B2", "allowed_in": "Raman and infrared", "gruneisen_parameter": 0.7, "slope_cm-1_per_GPa": 0.3, "kinetic_energy_and_motion": "In 65%, V 18%, O 17%"}, {"frequency_cm-1": 79, "symmetry": "B1", "allowed_in": "Raman and infrared", "gruneisen_parameter": 1.1, "slope_cm-1_per_GPa": 0.5, "kinetic_energy_and_motion": "In 83%, O 15%"}, {"frequency_cm-1": 92, "symmetry": "A2", "allowed_in": "Raman", "gruneisen_parameter": 0.0, "slope_cm-1_per_GPa": 0.0, "kinetic_energy_and_motion": "In 89%"}, {"frequency_cm-1": 97, "symmetry": "A1", "allowed_in": "Raman and infrared", "gruneisen_parameter": -0.4, "slope_cm-1_per_GPa": -0.2, "kinetic_energy_and_motion": "In 92%"}, {"frequency_cm-1": 100, "symmetry": "B2", "allowed_in": "Raman and infrared", "gruneisen_parameter": 0.4, "slope_cm-1_per_GPa": 0.2, "kinetic_energy_and_motion": "In 90%"}, {"frequency_cm-1": 105, "symmetry": "A2", "allowed_in": "Raman", "gruneisen_parameter": 0.9, "slope_cm-1_per_GPa": 0.5, "kinetic_energy_and_motion": "In 83%"}, {"frequency_cm-1": 109, "symmetry": "B1", "allowed_in": "Raman and infrared", "gruneisen_parameter": 0.8, "slope_cm-1_per_GPa": 0.5, "kinetic_energy_and_motion": "In 93%"}, {"frequency_cm-1": 121, "symmetry": "A1", "allowed_in": "Raman and infrared", "gruneisen_parameter": 1.2, "slope_cm-1_per_GPa": 0.8, "kinetic_energy_and_motion": "In 92%"}, {"frequency_cm-1": 127, "symmetry": "B1", "allowed_in": "Raman and infrared", "gruneisen_parameter": 1.3, "slope_cm-1_per_GPa": 0.9, "kinetic_energy_and_motion": "In 84%"}, {"frequency_cm-1": 128, "symmetry": "B2", "allowed_in": "Raman and infrared", "gruneisen_parameter": 0.6, "slope_cm-1_per_GPa": 0.4, "kinetic_energy_and_motion": "In 83%"}, {"frequency_cm-1": 129, "symmetry": "B2", "allowed_in": "Raman and infrared", "gruneisen_parameter": 0.7, "slope_cm-1_per_GPa": 0.5, "kinetic_energy_and_motion": "In 86%"}, {"frequency_cm-1": 130, "symmetry": "A2", "allowed_in": "Raman", "gruneisen_parameter": 1.8, "slope_cm-1_per_GPa": 1.3, "kinetic_energy_and_motion": "In 76%"}, {"frequency_cm-1": 135, "symmetry": "B1", "allowed_in": "Raman and infrared", "gruneisen_parameter": 1.1, "slope_cm-1_per_GPa": 0.8, "kinetic_energy_and_motion": "In 93%"}, {"frequency_cm-1": 137, "symmetry": "A1", "allowed_in": "Raman and infrared", "gruneisen_parameter": 0.5, "slope_cm-1_per_GPa": 0.4, "kinetic_energy_and_motion": "In 73%, O 21%"}, {"frequency_cm-1": 144, "symmetry": "B1", "allowed_in": "Raman and infrared", "gruneisen_parameter": 0.7, "slope_cm-1_per_GPa": 0.5, "kinetic_energy_and_motion": "In 70%, O 20%"}, {"frequency_cm-1": 147, "symmetry": "A2", "allowed_in": "Raman", "gruneisen_parameter": 1.0, "slope_cm-1_per_GPa": 0.8, "kinetic_energy_and_motion": "In 53%, V 28%, O 19%"}, {"frequency_cm-1": 152, "symmetry": "A2", "allowed_in": "Raman", "gruneisen_parameter": 0.9, "slope_cm-1_per_GPa": 0.8, "kinetic_energy_and_motion": "V 53%, In 28%, O 19%"}, {"frequency_cm-1": 165, "symmetry": "A1", "allowed_in": "Raman and infrared", "gruneisen_parameter": 0.7, "slope_cm-1_per_GPa": 0.7, "kinetic_energy_and_motion": "V 57%, In 26%, O 17%"}, {"frequency_cm-1": 175, "symmetry": "A1", "allowed_in": "Raman and infrared", "gruneisen_parameter": 1.39, "slope_cm-1_per_GPa": 1.3, "kinetic_energy_and_motion": "In 58%, V 30%"}, {"frequency_cm-1": 180, "symmetry": "B2", "allowed_in": "Raman and infrared", "gruneisen_parameter": 1.46, "slope_cm-1_per_GPa": 1.4, "kinetic_energy_and_motion": "O 60%, In 26%"}, {"frequency_cm-1": 186, "symmetry": "A2", "allowed_in": "Raman", "gruneisen_parameter": 0.83, "slope_cm-1_per_GPa": 0.8, "kinetic_energy_and_motion": "In 47%, O 46%"}, {"frequency_cm-1": 190, "symmetry": "B2", "allowed_in": "Raman and infrared", "gruneisen_parameter": 1.28, "slope_cm-1_per_GPa": 1.3, "kinetic_energy_and_motion": "O 54%, In 40%"}, {"frequency_cm-1": 196, "symmetry": "B1", "allowed_in": "Raman and infrared", "gruneisen_parameter": 0.82, "slope_cm-1_per_GPa": 0.9, "kinetic_energy_and_motion": "O 57%, In 26%, V 17%"}, {"frequency_cm-1": 199, "symmetry": "B1", "allowed_in": "Raman and infrared", "gruneisen_parameter": 1.58, "slope_cm-1_per_GPa": 1.7, "kinetic_energy_and_motion": "O 43%, V 41%, In 16%"}, {"frequency_cm-1": 214, "symmetry": "A1", "allowed_in": "Raman and infrared", "gruneisen_parameter": 0.82, "slope_cm-1_per_GPa": 1.0, "kinetic_energy_and_motion": "O 51%, In 48%"}, {"frequency_cm-1": 218, "symmetry": "B2", "allowed_in": "Raman and infrared", "gruneisen_parameter": 1.37, "slope_cm-1_per_GPa": 1.6, "kinetic_energy_and_motion": "V 76%, O 23%"}, {"frequency_cm-1": 227, "symmetry": "B1", "allowed_in": "Raman and infrared", "gruneisen_parameter": 1.27, "slope_cm-1_per_GPa": 1.6, "kinetic_energy_and_motion": "V 74%, O 18%"}, {"frequency_cm-1": 234, "symmetry": "B2", "allowed_in": "Raman and infrared", "gruneisen_parameter": 1.05, "slope_cm-1_per_GPa": 1.3, "kinetic_energy_and_motion": "In 56%, O 39%"}, {"frequency_cm-1": 235, "symmetry": "A2", "allowed_in": "Raman", "gruneisen_parameter": 0.56, "slope_cm-1_per_GPa": 0.7, "kinetic_energy_and_motion": "O 68%, In 29%"}, {"frequency_cm-1": 243, "symmetry": "B1", "allowed_in": "Raman and infrared", "gruneisen_parameter": 0.35, "slope_cm-1_per_GPa": 0.5, "kinetic_energy_and_motion": "O 87%"}, {"frequency_cm-1": 247, "symmetry": "A1", "allowed_in": "Raman and infrared", "gruneisen_parameter": 0.98, "slope_cm-1_per_GPa": 1.3, "kinetic_energy_and_motion": "O 74%, V 20%"}, {"frequency_cm-1": 252, "symmetry": "A1", "allowed_in": "Raman and infrared", "gruneisen_parameter": 2.54, "slope_cm-1_per_GPa": 3.5, "kinetic_energy_and_motion": "O 55%, V 33%"}, {"frequency_cm-1": 255, "symmetry": "B2", "allowed_in": "Raman and infrared", "gruneisen_parameter": 0.89, "slope_cm-1_per_GPa": 1.2, "kinetic_energy_and_motion": "O 60%, In 38%"}, {"frequency_cm-1": 257, "symmetry": "A2", "allowed_in": "Raman", "gruneisen_parameter": 2.29, "slope_cm-1_per_GPa": 3.2, "kinetic_energy_and_motion": "In 44%, O 29%, V 27%"}, {"frequency_cm-1": 267, "symmetry": "A2", "allowed_in": "Raman", "gruneisen_parameter": 1.89, "slope_cm-1_per_GPa": 2.8, "kinetic_energy_and_motion": "O 60%, V 29%"}, {"frequency_cm-1": 298, "symmetry": "A1", "allowed_in": "Raman and infrared", "gruneisen_parameter": 1.49, "slope_cm-1_per_GPa": 2.4, "kinetic_energy_and_motion": "O 85%"}, {"frequency_cm-1": 308, "symmetry": "A1", "allowed_in": "Raman and infrared", "gruneisen_parameter": 1.54, "slope_cm-1_per_GPa": 2.6, "kinetic_energy_and_motion": "V 46%, O 35%, In 19%"}, {"frequency_cm-1": 315, "symmetry": "A2", "allowed_in": "Raman", "gruneisen_parameter": 1.28, "slope_cm-1_per_GPa": 2.2, "kinetic_energy_and_motion": "V 40%, O 34%, In 26%"}, {"frequency_cm-1": 317, "symmetry": "B1", "allowed_in": "Raman and infrared", "gruneisen_parameter": 1.58, "slope_cm-1_per_GPa": 2.8, "kinetic_energy_and_motion": "O 83%"}, {"frequency_cm-1": 319, "symmetry": "B2", "allowed_in": "Raman and infrared", "gruneisen_parameter": 2.99, "slope_cm-1_per_GPa": 5.2, "kinetic_energy_and_motion": "V 56%, O 40%; stretches V–O"}, {"frequency_cm-1": 321, "symmetry": "A2", "allowed_in": "Raman", "gruneisen_parameter": 1.39, "slope_cm-1_per_GPa": 2.5, "kinetic_energy_and_motion": "O 87%"}, {"frequency_cm-1": 336, "symmetry": "B1", "allowed_in": "Raman and infrared", "gruneisen_parameter": 2.0, "slope_cm-1_per_GPa": 3.7, "kinetic_energy_and_motion": "O 64%, V 31%"}, {"frequency_cm-1": 339, "symmetry": "B2", "allowed_in": "Raman and infrared", "gruneisen_parameter": 1.7, "slope_cm-1_per_GPa": 3.2, "kinetic_energy_and_motion": "O 74%, V 19%"}, {"frequency_cm-1": 342, "symmetry": "B1", "allowed_in": "Raman and infrared", "gruneisen_parameter": 1.85, "slope_cm-1_per_GPa": 3.5, "kinetic_energy_and_motion": "O 86%"}, {"frequency_cm-1": 342, "symmetry": "B1", "allowed_in": "Raman and infrared", "gruneisen_parameter": 1.98, "slope_cm-1_per_GPa": 3.7, "kinetic_energy_and_motion": "O 64%, V 29%"}, {"frequency_cm-1": 344, "symmetry": "B2", "allowed_in": "Raman and infrared", "gruneisen_parameter": 1.66, "slope_cm-1_per_GPa": 3.1, "kinetic_energy_and_motion": "O 87%"}, {"frequency_cm-1": 345, "symmetry": "A1", "allowed_in": "Raman and infrared", "gruneisen_parameter": 1.79, "slope_cm-1_per_GPa": 3.4, "kinetic_energy_and_motion": "O 93%"}, {"frequency_cm-1": 355, "symmetry": "B2", "allowed_in": "Raman and infrared", "gruneisen_parameter": 1.77, "slope_cm-1_per_GPa": 3.5, "kinetic_energy_and_motion": "O 68%, V 27%"}, {"frequency_cm-1": 357, "symmetry": "A2", "allowed_in": "Raman", "gruneisen_parameter": 2.04, "slope_cm-1_per_GPa": 4.0, "kinetic_energy_and_motion": "O 91%"}, {"frequency_cm-1": 360, "symmetry": "A1", "allowed_in": "Raman and infrared", "gruneisen_parameter": 1.26, "slope_cm-1_per_GPa": 2.5, "kinetic_energy_and_motion": "O 89%"}, {"frequency_cm-1": 363, "symmetry": "A2", "allowed_in": "Raman", "gruneisen_parameter": 1.02, "slope_cm-1_per_GPa": 2.0, "kinetic_energy_and_motion": "O 86%"}, {"frequency_cm-1": 372, "symmetry": "B2", "allowed_in": "Raman and infrared", "gruneisen_parameter": 1.81, "slope_cm-1_per_GPa": 3.7, "kinetic_energy_and_motion": "O 90%"}, {"frequency_cm-1": 375, "symmetry": "A1", "allowed_in": "Raman and infrared", "gruneisen_parameter": 1.5, "slope_cm-1_per_GPa": 3.1, "kinetic_energy_and_motion": "O 97%"}, {"frequency_cm-1": 384, "symmetry": "B1", "allowed_in": "Raman and infrared", "gruneisen_parameter": 1.79, "slope_cm-1_per_GPa": 3.8, "kinetic_energy_and_motion": "O 94%"}, {"frequency_cm-1": 394, "symmetry": "B1", "allowed_in": "Raman and infrared", "gruneisen_parameter": 1.47, "slope_cm-1_per_GPa": 3.2, "kinetic_energy_and_motion": "O 95%"}, {"frequency_cm-1": 394, "symmetry": "B2", "allowed_in": "Raman and infrared", "gruneisen_parameter": 1.54, "slope_cm-1_per_GPa": 3.3, "kinetic_energy_and_motion": "O 94%"}, {"frequency_cm-1": 394, "symmetry": "A2", "allowed_in": "Raman", "gruneisen_parameter": 1.73, "slope_cm-1_per_GPa": 3.7, "kinetic_energy_and_motion": "O 96%"}, {"frequency_cm-1": 401, "symmetry": "A2", "allowed_in": "Raman", "gruneisen_parameter": 1.53, "slope_cm-1_per_GPa": 3.4, "kinetic_energy_and_motion": "O 97%"}, {"frequency_cm-1": 404, "symmetry": "A1", "allowed_in": "Raman and infrared", "gruneisen_parameter": 1.61, "slope_cm-1_per_GPa": 3.6, "kinetic_energy_and_motion": "O 96%"}, {"frequency_cm-1": 409, "symmetry": "A2", "allowed_in": "Raman", "gruneisen_parameter": 1.43, "slope_cm-1_per_GPa": 3.2, "kinetic_energy_and_motion": "O 97%"}, {"frequency_cm-1": 417, "symmetry": "B2", "allowed_in": "Raman and infrared", "gruneisen_parameter": 1.32, "slope_cm-1_per_GPa": 3.0, "kinetic_energy_and_motion": "O 93%"}, {"frequency_cm-1": 424, "symmetry": "A1", "allowed_in": "Raman and infrared", "gruneisen_parameter": 1.54, "slope_cm-1_per_GPa": 3.6, "kinetic_energy_and_motion": "O 92%"}, {"frequency_cm-1": 425, "symmetry": "B2", "allowed_in": "Raman and infrared", "gruneisen_parameter": 1.54, "slope_cm-1_per_GPa": 3.6, "kinetic_energy_and_motion": "O 91%"}, {"frequency_cm-1": 434, "symmetry": "B1", "allowed_in": "Raman and infrared", "gruneisen_parameter": 1.4, "slope_cm-1_per_GPa": 3.3, "kinetic_energy_and_motion": "O 92%"}, {"frequency_cm-1": 439, "symmetry": "B1", "allowed_in": "Raman and infrared", "gruneisen_parameter": 1.78, "slope_cm-1_per_GPa": 4.3, "kinetic_energy_and_motion": "O 90%"}, {"frequency_cm-1": 448, "symmetry": "A1", "allowed_in": "Raman and infrared", "gruneisen_parameter": 1.35, "slope_cm-1_per_GPa": 3.3, "kinetic_energy_and_motion": "O 85%"}, {"frequency_cm-1": 456, "symmetry": "B2", "allowed_in": "Raman and infrared", "gruneisen_parameter": 1.16, "slope_cm-1_per_GPa": 2.9, "kinetic_energy_and_motion": "O 95%"}, {"frequency_cm-1": 457, "symmetry": "A1", "allowed_in": "Raman and infrared", "gruneisen_parameter": 1.75, "slope_cm-1_per_GPa": 4.4, "kinetic_energy_and_motion": "O 96%"}, {"frequency_cm-1": 461, "symmetry": "A2", "allowed_in": "Raman", "gruneisen_parameter": 1.13, "slope_cm-1_per_GPa": 2.9, "kinetic_energy_and_motion": "O 88%"}, {"frequency_cm-1": 467, "symmetry": "B1", "allowed_in": "Raman and infrared", "gruneisen_parameter": 1.26, "slope_cm-1_per_GPa": 3.2, "kinetic_energy_and_motion": "O 92%"}, {"frequency_cm-1": 481, "symmetry": "B1", "allowed_in": "Raman and infrared", "gruneisen_parameter": 1.33, "slope_cm-1_per_GPa": 3.5, "kinetic_energy_and_motion": "O 96%"}, {"frequency_cm-1": 482, "symmetry": "A1", "allowed_in": "Raman and infrared", "gruneisen_parameter": 1.15, "slope_cm-1_per_GPa": 3.0, "kinetic_energy_and_motion": "O 89%"}, {"frequency_cm-1": 486, "symmetry": "A2", "allowed_in": "Raman", "gruneisen_parameter": 1.12, "slope_cm-1_per_GPa": 3.0, "kinetic_energy_and_motion": "O 84%"}, {"frequency_cm-1": 490, "symmetry": "B2", "allowed_in": "Raman and infrared", "gruneisen_parameter": 1.42, "slope_cm-1_per_GPa": 3.8, "kinetic_energy_and_motion": "O 96%"}, {"frequency_cm-1": 517, "symmetry": "A2", "allowed_in": "Raman", "gruneisen_parameter": 1.68, "slope_cm-1_per_GPa": 4.8, "kinetic_energy_and_motion": "O 97%"}, {"frequency_cm-1": 555, "symmetry": "B2", "allowed_in": "Raman and infrared", "gruneisen_parameter": 1.49, "slope_cm-1_per_GPa": 4.5, "kinetic_energy_and_motion": "O 92%"}, {"frequency_cm-1": 555, "symmetry": "A1", "allowed_in": "Raman and infrared", "gruneisen_parameter": 1.83, "slope_cm-1_per_GPa": 5.6, "kinetic_energy_and_motion": "O 94%; stretches V–O"}, {"frequency_cm-1": 563, "symmetry": "B1", "allowed_in": "Raman and infrared", "gruneisen_parameter": 1.41, "slope_cm-1_per_GPa": 4.4, "kinetic_energy_and_motion": "O 90%"}, {"frequency_cm-1": 570, "symmetry": "A2", "allowed_in": "Raman", "gruneisen_parameter": 1.65, "slope_cm-1_per_GPa": 5.2, "kinetic_energy_and_motion": "O 90%; stretches V–O"}, {"frequency_cm-1": 588, "symmetry": "B1", "allowed_in": "Raman and infrared", "gruneisen_parameter": 1.84, "slope_cm-1_per_GPa": 5.9, "kinetic_energy_and_motion": "O 96%"}, {"frequency_cm-1": 591, "symmetry": "B2", "allowed_in": "Raman and infrared", "gruneisen_parameter": 1.59, "slope_cm-1_per_GPa": 5.2, "kinetic_energy_and_motion": "O 97%; stretches V–O"}, {"frequency_cm-1": 605, "symmetry": "A1", "allowed_in": "Raman and infrared", "gruneisen_parameter": 1.71, "slope_cm-1_per_GPa": 5.7, "kinetic_energy_and_motion": "O 97%"}, {"frequency_cm-1": 618, "symmetry": "A2", "allowed_in": "Raman", "gruneisen_parameter": 1.64, "slope_cm-1_per_GPa": 5.6, "kinetic_energy_and_motion": "O 99%; stretches V–O"}, {"frequency_cm-1": 663, "symmetry": "A2", "allowed_in": "Raman", "gruneisen_parameter": 1.13, "slope_cm-1_per_GPa": 4.1, "kinetic_energy_and_motion": "O 82%, V 18%; stretches V–O"}, {"frequency_cm-1": 664, "symmetry": "A1", "allowed_in": "Raman and infrared", "gruneisen_parameter": 1.13, "slope_cm-1_per_GPa": 4.1, "kinetic_energy_and_motion": "O 82%, V 18%; stretches V–O"}, {"frequency_cm-1": 717, "symmetry": "B2", "allowed_in": "Raman and infrared", "gruneisen_parameter": 1.04, "slope_cm-1_per_GPa": 4.1, "kinetic_energy_and_motion": "O 91%; stretches V–O"}, {"frequency_cm-1": 759, "symmetry": "B1", "allowed_in": "Raman and infrared", "gruneisen_parameter": 0.93, "slope_cm-1_per_GPa": 3.9, "kinetic_energy_and_motion": "O 84%; stretches V–O"}, {"frequency_cm-1": 767, "symmetry": "B1", "allowed_in": "Raman and infrared", "gruneisen_parameter": 1.23, "slope_cm-1_per_GPa": 5.2, "kinetic_energy_and_motion": "O 92%; stretches V–O"}, {"frequency_cm-1": 767, "symmetry": "B2", "allowed_in": "Raman and infrared", "gruneisen_parameter": 1.23, "slope_cm-1_per_GPa": 5.2, "kinetic_energy_and_motion": "O 92%; stretches V–O"}, {"frequency_cm-1": 771, "symmetry": "A1", "allowed_in": "Raman and infrared", "gruneisen_parameter": 0.8, "slope_cm-1_per_GPa": 3.4, "kinetic_energy_and_motion": "O 83%, V 16%; stretches V–O"}, {"frequency_cm-1": 795, "symmetry": "A2", "allowed_in": "Raman", "gruneisen_parameter": 0.72, "slope_cm-1_per_GPa": 3.2, "kinetic_energy_and_motion": "O 82%, V 16%; stretches V–O"}], "bulk_modulus_GPa": 182, "percent_change_of_axes_for_1_percent_of_volume": {"a": 0.43, "b": 0.38, "c": 0.19}}, "structure": {"cell": {"a": 7.264, "b": 14.917, "c": 3.458}, "sites": [["In", "4a", 0.1, 0.0836, 0], ["In", "4a", 0.1711, 0.7398, 0.0025], ["V", "4a", 0.1078, 0.423, 0.9766], ["O", "4a", 0.0621, 0.1758, 0.5017], ["O", "4a", 0.0686, 0.4531, 0.4974], ["O", "4a", 0.1269, 0.6499, 0.4986], ["O", "4a", 0.1554, 0.9944, 0.4991], ["O", "4a", 0.2395, 0.3224, 0.0089]], "relaxed_in": "r²SCAN+U (U = 1 eV on V)", "starting_structure": "a measured one from the Crystallography Open Database"}, "ground_state": {"method": "r²SCAN+U", "program": "dft", "energy_above_hull_meV_per_atom": 0, "magnetic_order": "ferromagnetic", "kind_of_order_is_decided_in_this_method": false}, "notes_on_the_results": {"notes": ["A separate calculation of its harmonic spectrum, by frozen waves, found no imaginary mode at its own wavevectors.", "The remaining notes are on the crystal's structure and ground state.", "The crystal's relaxation began in space group Pnma with 32 atoms in the primitive cell, and didn't keep that symmetry.", "The magnetic order is undecided, since the lowest states are too close to rank with confidence.", "The gap depends on the order: in r²SCAN+U and on the same k-points, another state, with opposed spins and no net moment, has a gap that is 0.10 eV wider."]}, "run_times": {"this_property": ["r²SCAN+U relaxation in a fixed cell, 6 runs (32 atoms, 108 k-points, spin-polarised): from 43 s (1 step) to 2.9 min (6 steps) on 16 vCPUs (AMD EPYC), summing to 11 min.", "r²SCAN+U finite-difference Γ-point phonons with their ground state, 3 runs (32 atoms, 72 k-points, spin-polarised): 27 to 30 min each on 16 vCPUs (AMD EPYC), summing to 86 min.", "Together these used 26 vCPU-hours."]}}